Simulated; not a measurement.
{"formula": "BiAuSnTe3", "space_group": "P2_1/m", "property": "Mössbauer parameters", "of": {"nucleus": "119Sn"}, "method": {"name": "r²SCAN+rVV10", "program": "dft", "known_error": "In our tests its isomer shifts missed 27 measured ones by 0.12 mm/s on average, and its splittings were typically a quarter off, and too large for tin(II)."}, "notes": ["The parameters are for atoms at rest. Velocities are for the γ ray of 23.87 keV. The splitting has the sign of eQVzz, for the excited level's tabulated quadrupole moment Q of −132 mb (Stone, IAEA, INDC(NDS)-0833, 2021).", "The isomer shift is against CaSnO₃ or SnO₂, from the density at the nucleus by a straight line that is fitted to the measured shifts of 27 sites. How well it ranks similar crystals hasn't been tested.", "Spin–orbit coupling is left out, which can move the gradients at and beside Bi, Au, Sn and Te. In our tests it moved some heavy elements' by next to nothing, and Bi's in Bi₂Se₃ by over half.", "The remaining notes are on the crystal's structure and ground state.", "The ground state's two gaps alone don't show whether spin–orbit coupling has inverted the bands.", "Without spin–orbit coupling, the gap in r²SCAN+rVV10 of a compound of Pb, Bi or Po can be far wider than the real one, as it is in PbTe and Bi₂Te₃.", "With spin–orbit coupling a gap in r²SCAN+rVV10 is usually too narrow, unless the bands are inverted, so it needn't be nearer the real one than the gap without."], "caution": "The crystal's structure or ground state is in some doubt; see the notes after the results.", "values": {"sites": {"Sn": {"isomer_shift_mm_per_s": 3.57, "quadrupole_splitting_mm_per_s": -0.52, "Vzz_1e21_V_per_m2": 5.87, "asymmetry": 0.62, "Vzz_axis": "at 49° to its shortest bond (to Au)"}}}, "structure": {"cell": {"a": 8.529, "b": 4.341, "c": 10.148, "beta": 100.59}, "sites": [["Bi", "2e", 0.1686, 0.25, 0.1405], ["Au", "2e", 0.5712, 0.25, 0.5833], ["Sn", "2e", 0.6773, 0.25, 0.3076], ["Te", "2e", 0.0889, 0.25, 0.8383], ["Te", "2e", 0.2207, 0.25, 0.4687], ["Te", "2e", 0.5674, 0.25, 0.8553]], "relaxed_in": "r²SCAN+rVV10", "starting_structure": "a calculated one from the Alexandria database"}, "ground_state": {"method": "r²SCAN+rVV10", "program": "dft", "energy_above_hull_meV_per_atom": 89, "magnetic_order": "none"}, "notes_on_the_results": {"notes": ["By Löwdin's projections, Sn's valence shell holds 1.91 s and 1.96 p electrons, of which the p orbital along the axis of Vzz holds 0.65 electrons, and the two across it 0.66 each on average. These counts move charge from anions to cations, so they compare only between sites with like neighbours, and to about 0.03 electron. In our tests an imbalance of under 0.2 electron followed the gradient poorly. In a few test crystals an s electron was worth about +3.6 mm/s of shift, and a p electron −0.4.", "The remaining notes are on the crystal's structure and ground state.", "Started from a learned potential's guess instead, DFT relaxes the crystal into another form, with space group P2_1/m and 31.38 Å³ per atom, which is 18 meV per atom lower, and which the energy above the hull doesn't count."]}, "run_times": {"this_property": ["r²SCAN+rVV10 single point with electric field gradients (12 atoms, 100 k-points): 12 s on 16 vCPUs (AMD EPYC).", "r²SCAN+rVV10 single point (12 atoms, 100 k-points): 19 s on 16 vCPUs (AMD EPYC).", "Together these used 8.3 vCPU-minutes."]}}